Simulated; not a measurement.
{"fragment": "SiN(CH2CH(CH3)(O))(CH3)2", "formula": "SiC5H12NO", "face": "Ni(111)", "about": "Part of a network of reactions for the thermal atomic layer deposition of Ni on itself. The slab was cut from the crystal at rev-vdW-DF2's lattice (a = 3.497 Å), and is 6.1 Å thick, with its lowest 50% of atoms held. It's a magnet in rev-vdW-DF2, with up to 0.7 μB on an atom, and the learned potentials that proposed its structures take no spin. In rev-vdW-DF2's tests of this slab with Cl, CO and an adatom, a finer k-mesh than the energies' moved an energy of adsorption by up to 0.01 eV (0.8%), a wider cell (where the site was the same) by 0.007 eV (0.4%), and more held layers by 0.01 eV (0.6%), where the percentages are of those energies' mean size. r²SCAN+rVV10 makes the clean slab a stronger magnet than rev-vdW-DF2 does (0.81 μB an atom against 0.65), and can stand apart on it: counted from CH₄ and H₂, it puts a C atom 0.48 eV higher, against at most 0.13 on the pure metals without spin.", "method": "Plane-wave PAW DFT. rev-vdW-DF2 made the structures and vibrations, from starts that learned potentials proposed, and r²SCAN+rVV10, optB88-vdW and RPBE are single points on those structures. optB88-vdW is close kin to rev-vdW-DF2, so their agreement shows little, and RPBE has no dispersion, so it binds large fragments too weakly. A star marks what is adsorbed. Each fragment is alone in its cell on a clean face, where a film that grows is crowded and rough. Energies are electronic, with no zero-point energy unless they say so. The slab is Ni64, with its lowest 32 atoms held, in a cell of 0.85 nm² by 25 Å, with a dipole correction. Its k-mesh is 2×2 shifted for structures and 3×3 shifted for energies, which are extrapolated from a Gaussian smearing of 0.2 eV. Each energy had a search for lower electronic states. rev-vdW-DF2's also tested for a magnet, and the other methods have spin only where it found one. Free molecules and solids were relaxed in rev-vdW-DF2 too, in cells and meshes of their own, and each method has one cutoff for them and the slab. Atoms count as bonded within 1.22 times the sum of their covalent radii plus 0.1 Å, and hollows of different stacking aren't told apart. Wavenumbers are with the slab held still, so by the reduced mass the stretch of a bond to one of its atoms is too low, by up to about half where that atom is much the lighter.", "search": "The learned potential PET-MAD relaxed 112 starts, which were made by docking it at random sites. It then tried 96 changes to the lowest. Another learned potential relaxed 144 more starts. DFT relaxed 5 of the proposed structures.", "known_errors": ["Against 9 binding energies of H, O and small molecules on Ru, Rh and Ir, derived from measurements, the mean absolute error was 0.33 eV (29% of the mean size) in rev-vdW-DF2, 0.49 (43%) in r²SCAN+rVV10, 0.33 (29%) in optB88-vdW and 0.29 (25%) in RPBE. In rev-vdW-DF2, all of them were too strong. RPBE's error is mostly that of NH₃ and two alkanes, which it binds too weakly or not at all. In rev-vdW-DF2, 7 differences between them of over 0.2 eV (0.61 on average) were 25% off, and 100% had the right sign. So rev-vdW-DF2 missed our pass mark (0.2 eV and 25%, with differences under 50% off and 85% right in sign). Trends between faces are barely tested. No measured case had a halogen, a precursor or a large ligand, or was on Mo or a compound.", "A random 75 early fragments were searched again, about three times as hard and from another seed. In rev-vdW-DF2 that found a state over 0.1 eV lower (3% of a mean formation energy) in 6 of them, by at most 0.8 eV. The larger ones among them had had about 50 to 65 starts on PET-MAD, where later ones have 112."], "first_starts_that_became_something_else_on_PET-MAD": {"cyclo[CH(CH3)CH2N(CH3)2SiO]*": 26, "cyclo[CH3N(CH2CH(CH3)(O))(CH3)Si]*": 11, "SiHN(CH2C(CH3)(O))(CH3)2*": 6, "dmap* + Si*": 3, "others": 3}, "formation_energy_eV": {"reaction": "5 CH4(g) + H2O(g) + NH3(g) + SiH4(g) → SiN(CH2CH(CH3)(O))(CH3)2* + 8.5 H2(g)", "rev-vdW-DF2": 2.58, "r²SCAN+rVV10": 2.82, "optB88-vdW": 2.54, "RPBE": 5.66, "range": "3.12 eV, 92% of their mean size (0.28 eV without RPBE)", "signs": "agree"}, "in_rev-vdW-DF2": {"bonded": "O to 3 Ni; Si to 4 Ni", "bonds_to_the_slab_Å": {"O7–Ni(s)": [1.98, 1.99, 1.99], "Si20–Ni(s)": [2.11, 2.12, 2.26, 2.71]}, "own_bonds_Å": {"C1–C5": 1.53, "C5–O7": 1.43, "C5–C8": 1.53, "C8–N11": 1.51, "N11–C12": 1.49, "N11–C16": 1.49, "N11–Si20": 2.04}, "bader_charge_e": 0.34, "bader_charges_e": {"C1": 0.01, "C5": 0.52, "O7": -1.06, "C8": 0.25, "N11": -1.12, "C12": 0.27, "C16": 0.28, "Si20": 0.92}, "work_function_eV": {"clean": 5.33, "with_it": 2.71}, "d_band_centre_of_the_bonded_atoms_when_clean_eV": -1.46, "moment_of_the_cell_μB": {"clean": 41.45, "with_it": 40.06}, "largest_move_of_a_slab_atom_Å": 0.18, "wavenumbers_cm-1": "54 65 80 145 158 176 195 224 237 243 265 284 289 317 343 387 416 455 487 511 537 782 840 890 909 958 1000 1043 1066 1075 1101 1159 1160 1213 1268 1287 1315 1344 1362 1388 1395 1417 1423 1428 1432 1438 1444 1454 2900 2905 2923 2924 2931 2957 2996 3001 3010 3013 3032 3037", "poses_and_their_eV_above_it_on_the_structures_mesh": [["O to 3 Ni; Si to 4 Ni", 0.0], ["O to 3 Ni; Si to 4 Ni", 0.04], ["O to 3 Ni; Si to 4 Ni", 0.05], ["O to 2 Ni; Si to 3 Ni", 0.28]], "structure_Å": "C1 0.00 0.00 3.29; H2 0.95 0.46 2.96; H3 0.00 -0.11 4.38; H4 -0.07 -1.00 2.82; C5 -1.18 0.85 2.82; H6 -2.12 0.38 3.17; O7 -1.23 0.87 1.40; C8 -1.03 2.26 3.40; H9 -0.19 2.76 2.89; H10 -0.79 2.16 4.48; N11 -2.21 3.20 3.33; C12 -3.49 2.55 3.73; H13 -4.28 3.31 3.74; H14 -3.38 2.10 4.73; H15 -3.76 1.79 2.99; C16 -1.93 4.36 4.22; H17 -1.85 4.02 5.27; H18 -2.74 5.09 4.12; H19 -0.99 4.83 3.90; Si20 -2.46 4.01 1.48; Ni(s) -1.25 -0.61 0.07; Ni(s) -2.54 1.66 0.14; Ni(s) 0.07 1.56 0.06; Ni(s) -3.89 3.67 -0.04; Ni(s) -2.47 5.82 0.13; Ni(s) -1.09 3.70 -0.09"}, "run_times": ["a search for a fragment's poses with the learned potential PET-MAD (84 atoms): 550 s on 16 vCPUs (AMD EPYC).", "relaxations with a learned potential, and not DFT (84 atoms): 35 s on one shared H100.", "rev-vdW-DF2 relaxation of a slab, 6 runs (64 to 84 atoms): 78 to 820 s each on 16 vCPUs (AMD EPYC).", "rev-vdW-DF2 single point on a slab, with a search for lower electronic states, 3 runs (64 to 84 atoms): 123 to 237 s each on 16 vCPUs (AMD EPYC).", "r²SCAN+rVV10 single point on a slab, with a search for lower electronic states, 2 runs (64 to 84 atoms): 859 to 951 s each on 16 vCPUs (AMD EPYC).", "optB88-vdW single point on a slab, with a search for lower electronic states, 2 runs (64 to 84 atoms): 196 to 463 s each on 16 vCPUs (AMD EPYC, Intel Xeon).", "RPBE single point on a slab, with a search for lower electronic states, 2 runs (64 to 84 atoms): 129 to 187 s each on 16 vCPUs (AMD EPYC, Intel Xeon).", "rev-vdW-DF2 force constants of an adsorbate by finite differences in the DFT code, 4 runs (84 atoms): 955 to 1,522 s each on 16 vCPUs (Intel Xeon)."]}